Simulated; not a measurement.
{"material": "amorphous Mg₀.₆La₀.₄O₁.₂ on GaN", "family": "amorphous insulators on GaN and silicon carbide", "design": {"channel": "GaN", "host": "Mg", "guest": "La", "share": 0.4, "nitrogen": 0}, "what": "one cell of amorphous Mg₀.₆La₀.₄O₁.₂", "formula": "La20Mg30O60", "method": "Quenched from the melt with the learned potential PET-MAD, which also gave the vibrations, and relaxed with its cell in r²SCAN (our DFT code). The gap with vibrations is from one snapshot, so its difference from the gap at rest is noisy. A gap is at Γ. It passes over one filled level for every 20 anions, and up to as many empty ones that are spread over fewer than ten atoms. The optical permittivity is from r²SCAN in VASP.", "check_against_measurements": {"summary": "Barriers for holes were compared with 18 photoemission values from three groups, mostly of simple oxides on GaN. A change of insulator within one group's values was 0.63 eV off, against 1.03 eV for predicting no change, but among the metal oxides alone it was hardly better than predicting no change. Barriers for electrons failed the same check (1.6 eV off, no better than no change), and oxynitrides, the interface's own dipole and the other properties are unchecked.", "properties": {"barrier for holes": {"bar": "missed, with an error in a change of 0.63 eV, where 0.5 was allowed and predicting no change gives 1.03", "least_change_taken_as_resolved": "0.65 eV"}}, "failed": {"barrier for electrons": "an error in a change of 1.63 eV, against a bar of 0.50 and 1.60 for predicting no change"}}, "known_limit": "Against 12 measured cases on GaN and SiC, ten of this method's conduction edges were within about 0.8 eV, as often high as low. MgO's was about 3 eV too low, and that of an oxide of Al and Ti 1.5 eV too high. So a change in the barrier for electrons between insulators was no better than predicting none.", "caveats": ["By our own rule, a cell is partly crystallised if its cations' strongest Bragg peak is over half a perfect crystal's. Glassy ones have 0.15 to 0.4 of it, and some lie between.", "The hybrid's gaps of these glasses can miss those of real films by about 2 eV either way. Silica's is 9.9 eV against a measured 8.9 (Afanas'ev and Stesmans, 2000), and MgO's barriers on GaN are 2.3 eV for holes and 0.1 for electrons, against a measured 1.2 and 2.8 (Supardan and colleagues, 2019)."], "quench_ps": 13.8, "partly_crystallised": false, "density_g_cm3": 4.59, "optical_permittivity_zz": 3.546, "gap_ev": {"r2scan": 3.514, "hse06": 4.46, "dielectric_dependent_pbe0": 5.468, "dielectric_dependent_pbe0_with_vibrations": 5.318}, "cations": {"La": {"anions_around": 6.25, "median_bond_angstrom": 2.459}, "Mg": {"anions_around": 4.333, "median_bond_angstrom": 2.004}}, "largest_force_left_ev_angstrom": 0.04, "structure_from_learned_potential": {"lattice_angstrom": [[11.818, 0.0, 0.0], [0.0, 11.818, 0.0], [0.0, 0.0, 11.818]], "sites_fractional": [["La", 0.9595, 0.9466, 0.7633], ["O", 0.6484, 0.7396, 0.4697], ["O", 0.6462, 0.2886, 0.3302], ["Mg", 0.5862, 0.2388, 0.6843], ["O", 0.0568, 0.3216, 0.9367], ["Mg", 0.5893, 0.5647, 0.2087], ["O", 0.8717, 0.4655, 0.4209], ["O", 0.8867, 0.2624, 0.2431], ["Mg", 0.9385, 0.5276, 0.5616], ["O", 0.6356, 0.1021, 0.7649], ["Mg", 0.4855, 0.9923, 0.4066], ["O", 0.5809, 0.5227, 0.6496], ["Mg", 0.75, 0.3581, 0.2116], ["Mg", 0.4138, 0.7036, 0.361], ["O", 0.5857, 0.3521, 0.8062], ["La", 0.6726, 0.8455, 0.2899], ["Mg", 0.7152, 0.931, 0.0366], ["Mg", 0.2792, 0.505, 0.8913], ["Mg", 0.2117, 0.3201, 0.0089], ["O", 0.2988, 0.7557, 0.9759], ["Mg", 0.9018, 0.1128, 0.1636], ["O", 0.9646, 0.4545, 0.7105], ["O", 0.4478, 0.2861, 0.5962], ["Mg", 0.4478, 0.4275, 0.7129], ["O", 0.7024, 0.643, 0.853], ["La", 0.1291, 0.6551, 0.0831], ["O", 0.3218, 0.7235, 0.4914], ["La", 0.7193, 0.1955, 0.9233], ["O", 0.3063, 0.9774, 0.7949], ["Mg", 0.1504, 0.4785, 0.6648], ["O", 0.2339, 0.4829, 0.0529], ["O", 0.5991, 0.857, 0.9303], ["Mg", 0.7199, 0.8094, 0.8258], ["La", 0.4891, 0.3609, 0.9825], ["Mg", 0.2296, 0.9055, 0.9321], ["O", 0.9781, 0.2281, 0.477], ["La", 0.7922, 0.1649, 0.4057], ["La", 0.5798, 0.1389, 0.1877], ["O", 0.0723, 0.8388, 0.161], ["O", 0.0494, 0.5606, 0.2566], ["O", 0.3417, 0.2632, 0.1351], ["Mg", 0.1465, 0.9941, 0.1533], ["La", 0.0535, 0.0462, 0.4284], ["O", 0.219, 0.1589, 0.9555], ["O", 0.4693, 0.8505, 0.3185], ["Mg", 0.0174, 0.4702, 0.8849], ["La", 0.1396, 0.6925, 0.3994], ["O", 0.663, 0.3093, 0.075], ["O", 0.8729, 0.0178, 0.5854], ["O", 0.6952, 0.875, 0.6767], ["La", 0.0365, 0.3701, 0.3514], ["La", 0.7768, 0.6529, 0.0436], ["O", 0.3236, 0.3472, 0.8644], ["La", 0.5045, 0.9771, 0.8217], ["O", 0.8286, 0.8294, 0.1241], ["O", 0.8327, 0.9021, 0.9056], ["La", 0.3365, 0.4711, 0.231], ["O", 0.2949, 0.9691, 0.0775], ["O", 0.4722, 0.9577, 0.5688], ["O", 0.1648, 0.0985, 0.2816], ["O", 0.0635, 0.1145, 0.7801], ["Mg", 0.7092, 0.0392, 0.6295], ["Mg", 0.3497, 0.6387, 0.6254], ["O", 0.2416, 0.7363, 0.7146], ["Mg", 0.0575, 0.1593, 0.9442], ["O", 0.7543, 0.5292, 0.2124], ["Mg", 0.5629, 0.8199, 0.5891], ["O", 0.2502, 0.3397, 0.373], ["Mg", 0.964, 0.8893, 0.0213], ["La", 0.839, 0.79, 0.5482], ["O", 0.9098, 0.0085, 0.3023], ["Mg", 0.5351, 0.2326, 0.4528], ["Mg", 0.0943, 0.7129, 0.7862], ["O", 0.0121, 0.049, 0.057], ["O", 0.7993, 0.6011, 0.6012], ["Mg", 0.2957, 0.1993, 0.2895], ["O", 0.1684, 0.3034, 0.6392], ["La", 0.6574, 0.5394, 0.4718], ["La", 0.9735, 0.2564, 0.675], ["O", 0.6681, 0.1881, 0.5529], ["La", 0.7577, 0.4748, 0.756], ["O", 0.0929, 0.5401, 0.5137], ["La", 0.2883, 0.8868, 0.6051], ["O", 0.6483, 0.0272, 0.3639], ["O", 0.972, 0.77, 0.6867], ["O", 0.1275, 0.8801, 0.4872], ["O", 0.1427, 0.5564, 0.8205], ["Mg", 0.2979, 0.3475, 0.5346], ["O", 0.584, 0.9513, 0.1437], ["O", 0.4215, 0.5636, 0.8363], ["Mg", 0.8889, 0.5817, 0.3021], ["O", 0.4358, 0.1401, 0.3533], ["O", 0.6096, 0.7143, 0.1523], ["O", 0.9524, 0.5894, 0.9866], ["O", 0.3153, 0.484, 0.6257], ["Mg", 0.3481, 0.1201, 0.0414], ["O", 0.4686, 0.7546, 0.7093], ["O", 0.5001, 0.1356, 0.9733], ["La", 0.4362, 0.8199, 0.1143], ["O", 0.7598, 0.0872, 0.0821], ["O", 0.4839, 0.4937, 0.114], ["La", 0.2603, 0.1867, 0.7711], ["O", 0.8169, 0.2878, 0.7868], ["O", 0.5008, 0.5619, 0.3482], ["O", 0.077, 0.8434, 0.9004], ["Mg", 0.9358, 0.8526, 0.2491], ["O", 0.2853, 0.6676, 0.2498], ["Mg", 0.5564, 0.6314, 0.7757], ["Mg", 0.3559, 0.7183, 0.8318], ["O", 0.8989, 0.7383, 0.3613]]}, "structure_after_r2scan": {"lattice_angstrom": [[11.548, -0.2, -0.1], [-0.2, 11.867, -0.252], [-0.1, -0.252, 11.803]], "sites_fractional": [["La", 0.9125, 0.9385, 0.7762], ["O", 0.677, 0.7435, 0.4745], ["O", 0.6395, 0.3296, 0.3627], ["Mg", 0.5889, 0.262, 0.6984], ["O", 0.0451, 0.2978, 0.0659], ["Mg", 0.5766, 0.5695, 0.1916], ["O", 0.891, 0.4365, 0.3356], ["O", 0.8348, 0.2235, 0.2371], ["Mg", 0.9367, 0.4639, 0.4947], ["O", 0.6649, 0.1421, 0.7826], ["Mg", 0.4978, 0.0051, 0.4168], ["O", 0.5112, 0.5235, 0.6056], ["Mg", 0.7508, 0.3754, 0.2341], ["Mg", 0.4203, 0.7097, 0.354], ["O", 0.5752, 0.3951, 0.7946], ["La", 0.6814, 0.8561, 0.3013], ["Mg", 0.7067, 0.9295, 0.0356], ["Mg", 0.2492, 0.5052, 0.8597], ["Mg", 0.2109, 0.3155, 0.0039], ["O", 0.3022, 0.763, 0.9616], ["Mg", 0.8797, 0.0741, 0.1768], ["O", 0.9868, 0.4207, 0.6456], ["O", 0.4266, 0.2706, 0.6131], ["Mg", 0.411, 0.416, 0.7083], ["O", 0.7083, 0.6301, 0.8464], ["La", 0.1542, 0.6718, 0.0733], ["O", 0.3265, 0.7023, 0.4861], ["La", 0.7758, 0.2315, 0.9372], ["O", 0.3167, 0.9646, 0.7883], ["Mg", 0.121, 0.5315, 0.6445], ["O", 0.1909, 0.481, 0.0154], ["O", 0.5745, 0.8641, 0.9369], ["Mg", 0.6755, 0.7895, 0.8203], ["La", 0.4925, 0.3616, 0.9711], ["Mg", 0.2357, 0.9127, 0.9276], ["O", 0.9918, 0.256, 0.4579], ["La", 0.8002, 0.1848, 0.4255], ["La", 0.6047, 0.1509, 0.1976], ["O", 0.0865, 0.8322, 0.1754], ["O", 0.1039, 0.5313, 0.2486], ["O", 0.3291, 0.2684, 0.1266], ["Mg", 0.1513, 0.9902, 0.1686], ["La", 0.0699, 0.0603, 0.4513], ["O", 0.1973, 0.1563, 0.932], ["O", 0.4765, 0.8601, 0.3318], ["Mg", 0.0112, 0.4445, 0.9978], ["La", 0.1438, 0.6963, 0.3756], ["O", 0.6545, 0.3084, 0.0856], ["O", 0.886, 0.0772, 0.6032], ["O", 0.7149, 0.9062, 0.6986], ["La", 0.0445, 0.3226, 0.2763], ["La", 0.7662, 0.6689, 0.0436], ["O", 0.3075, 0.348, 0.8511], ["La", 0.5243, 0.9944, 0.8152], ["O", 0.8266, 0.8522, 0.1406], ["O", 0.8171, 0.8536, 0.9199], ["La", 0.3179, 0.4756, 0.2277], ["O", 0.2934, 0.9803, 0.0783], ["O", 0.4939, 0.9606, 0.5797], ["O", 0.1642, 0.1077, 0.29], ["O", 0.9414, 0.1297, 0.8493], ["Mg", 0.7161, 0.0656, 0.6389], ["Mg", 0.3612, 0.6065, 0.6148], ["O", 0.255, 0.72, 0.7082], ["Mg", 0.0408, 0.1476, 0.984], ["O", 0.7418, 0.5375, 0.1922], ["Mg", 0.5942, 0.8261, 0.5951], ["O", 0.2531, 0.3376, 0.3666], ["Mg", 0.9625, 0.8805, 0.0281], ["La", 0.8814, 0.7295, 0.5269], ["O", 0.9119, 0.0012, 0.329], ["Mg", 0.5279, 0.247, 0.466], ["Mg", 0.1055, 0.7331, 0.7884], ["O", 0.0107, 0.0315, 0.0863], ["O", 0.8083, 0.5518, 0.5713], ["Mg", 0.3054, 0.2015, 0.2847], ["O", 0.1701, 0.1849, 0.612], ["La", 0.6337, 0.5244, 0.4619], ["La", 0.9883, 0.2401, 0.6875], ["O", 0.6603, 0.2048, 0.5644], ["La", 0.8824, 0.5436, 0.7691], ["O", 0.0476, 0.5987, 0.5127], ["La", 0.3019, 0.8683, 0.5986], ["O", 0.6606, 0.0407, 0.372], ["O", 0.9536, 0.7486, 0.7099], ["O", 0.1297, 0.8781, 0.4892], ["O", 0.096, 0.5711, 0.8134], ["Mg", 0.2626, 0.3171, 0.5322], ["O", 0.5871, 0.9658, 0.1526], ["O", 0.4029, 0.5609, 0.8108], ["Mg", 0.9199, 0.5681, 0.2403], ["O", 0.4445, 0.146, 0.3537], ["O", 0.6045, 0.7246, 0.1521], ["O", 0.951, 0.592, 0.0627], ["O", 0.2661, 0.4603, 0.6237], ["Mg", 0.3323, 0.1275, 0.0298], ["O", 0.5201, 0.7537, 0.7237], ["O", 0.4555, 0.1518, 0.9226], ["La", 0.4371, 0.8331, 0.1155], ["O", 0.7594, 0.0855, 0.0546], ["O", 0.4582, 0.4998, 0.0955], ["La", 0.2988, 0.1681, 0.7648], ["O", 0.8968, 0.3868, 0.8776], ["O", 0.4895, 0.5638, 0.3304], ["O", 0.0755, 0.8553, 0.9033], ["Mg", 0.9472, 0.8543, 0.2586], ["O", 0.3021, 0.6863, 0.2257], ["Mg", 0.569, 0.5682, 0.7636], ["Mg", 0.3866, 0.7227, 0.8259], ["O", 0.927, 0.7153, 0.334]]}, "run_times": ["r²SCAN and HSE06 on the channel's crystal in our DFT code (4 atoms): 11 s on 16 vCPUs (Intel Xeon).", "melt, quench and vibrations of the glass with PET-MAD, 6 runs (110 atoms): 2,169 to 2,348 s each on 4 vCPUs (AMD EPYC).", "r²SCAN relaxation of the glass in our DFT code, 6 runs (110 atoms): 108 to 551 s each on 16 vCPUs (AMD EPYC).", "levels of the glass in our DFT code, once with HSE06 and twice with dielectric-dependent PBE0, 6 runs (110 atoms): 311 to 497 s each on 16 vCPUs (AMD EPYC).", "melt and quench of the insulator on the channel with PET-MAD, 10 runs (287 atoms): 1,175 to 1,809 s each on 16 vCPUs (AMD EPYC).", "r²SCAN relaxation of the stack in our DFT code, 10 runs (377 atoms): 331 to 1,487 s each on 16 vCPUs (AMD EPYC, Intel Xeon)."]}